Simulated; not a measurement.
{"film": "amorphous WO₃", "guest": "Tl", "charge": "+1", "method": "Plane-wave PAW DFT in our DFT code, at Γ, in fixed periodic cells with one added atom of the guest. Many starts were proposed by a learned potential, and r²SCAN found every structure here, with a cutoff of 330 eV, coarse grids and a held total spin. Energies are single points at those structures, with a free spin and the program's search for lower electronic states, in r²SCAN, r²SCAN+rVV10 and PBEsol at 570 eV, and in HSE06 and DD-PBE0 at 510 eV. (The cutoffs are smooth, and the program's warnings quote their upper ends, 10% higher.) Another method may prefer another site, spin or path than r²SCAN's. DD-PBE0 is PBE0 with 1/ε∞ of exact exchange, here 0.29. A full shell with a wide gap was tested for a magnetic state only in r²SCAN. There is no spin–orbit coupling, and no thermal or zero-point term. A cell's highest filled and lowest empty Kohn–Sham levels are given where they lie at the guest, shifted for its images, which can put them outside the gap.", "cells": "The film is modelled by 6 periodic cells, with no surface, which were chosen from 7 for a low energy and a wide gap. First the learned potential PET-MAD-S 1.6 quenched them from the melt at a median rate of about 70 K/ps, with springs to keep hot anions from pairing. r²SCAN, in an earlier build of our DFT code, then aged each by keeping whichever of over 100 local disturbances lowered it, and r²SCAN+rVV10 relaxed it to zero stress. The cells that are wide enough to use are open ones, with large voids and many terminal O. This record uses 2 of them.", "check_against_measurements": "This film and charge haven't been checked. In the method's main check, which it missed, singly charged ions' barriers in SiO₂ and As₂Se₃ were about a quarter too low. Six looser comparisons were from 56% too low to 31% too high, and four disputed or doubtful measurements were missed by factors of 2 to 9.", "known_errors": "Cells' barriers scatter by a median 21% of their mean. A missed chain leaves a barrier too high, and a missed site too low. Searched twice as hard from another seed, 11 barriers under 2.8 eV moved by a mean of 7% (37% at worst). Higher ones are usually too high: 11 moved by a mean of 12% (39% at worst), mostly downwards. The RPA, at r²SCAN's structures, differed from 113 full shells' barriers by a mean of 4%, and VASP's r²SCAN from 14 barriers by 1%. In cells four times as large, 9 barriers at charge +1 moved by a mean of 1.4%, and 3 other saddles weren't found again. Real films have rarer and deeper traps, and other defects, than a few small cells do.", "film_alone": {"atoms_in_a_cell": {"O": 81, "W": 27}, "density_g_per_cm3": 5.0, "gap_at_Γ_eV": {"r²SCAN": 2.71, "r²SCAN+rVV10": 2.71, "PBEsol": 2.35, "HSE06": 3.7, "DD-PBE0": 4.81}}, "definitions": "A cell's barrier is the highest top on the lowest chain of hops found that takes the guest from its lowest site to a site at least 10 Å away, and counts from the lowest site. The search, in r²SCAN, pulled the guest from the low sites in many directions, ran elastic bands between some of them, converged the saddles that mattered, and relaxed to both sides of each. The other methods were run only at the first site and r²SCAN's one or two highest tops, so they can miss their own highest. It's that atom's own barrier, with no field and no other defect. The charge is the whole cell's, and the barrier has no correction for its images. The film's strain energy is that of its atoms as they stand, with the guest taken away, over the untouched film. Its lasting change compares the last site with the first, each emptied and relaxed. Two of the film's atoms count as bonded up to 0.33 Å over their covalent radii's sum, unless both are Si, Ge, B or P and they share two or more N, O or C neighbours. A bond is listed as broken or made only if their distance also changes by over 0.5 Å, and a metal's contacts with metals, Si or Ge aren't listed.", "this_charge's_mean_energy_over_the_stablest_at_mid-gap_eV": {"r²SCAN": 0.0, "HSE06": 0.32}, "mean_barrier_eV": {"r²SCAN": 0.63, "r²SCAN+rVV10": 0.6, "PBEsol": 0.61, "HSE06": 0.67, "DD-PBE0": 0.67}, "methods_spread_percent_of_r²SCAN's": 11, "methods_agree_on_the_cells'_order": true, "rates": {"about": "log₁₀ of the rate a second of such a move, from each method's mean barrier, with an assumed prefactor of 10¹³ a second, no field, and the film and the charge unchanged. An error of 0.2 eV is 1.5 powers of ten at 400 °C.", "100 °C": {"r²SCAN": 4.5, "r²SCAN+rVV10": 4.9, "PBEsol": 4.8, "HSE06": 4.0, "DD-PBE0": 4.0, "r²SCAN's_slowest_and_fastest_cells": [2.7, 6.3]}, "400 °C": {"r²SCAN": 8.3, "r²SCAN+rVV10": 8.5, "PBEsol": 8.4, "HSE06": 8.0, "DD-PBE0": 8.0, "r²SCAN's_slowest_and_fastest_cells": [7.3, 9.3]}}, "by_cell": {"cell 1": {"search": "147 pulls and 2 bands met 38 sites and 9 converged saddles, in 4,913 force calls, of which the last 3,621 gained little or nothing.", "barrier_eV": {"r²SCAN": 0.76, "r²SCAN+rVV10": 0.74, "PBEsol": 0.74, "HSE06": 0.83, "DD-PBE0": 0.83}, "r²SCAN": {"lowest_site": {"film's_bonds_changed": "none", "neighbours_Å": "O 2.58", "guest's_Bader_charge_e": 0.91, "cell's_moment_μB": 0, "film's_strain_energy_eV": 0.17, "atoms_within_3.6_Å_of_the_guest_xyz": "O -1.18 1.26 1.92; O -2.40 1.11 -0.88; O -0.69 -2.73 -0.63"}, "highest_top": {"distance_from_the_lowest_site_Å": 7.9, "film's_bonds_changed_since_then": "none", "neighbours_Å": "none (the nearest is O at 2.76)", "guest's_Bader_charge_e": 0.91, "cell's_moment_μB": 0, "film's_strain_energy_eV": 0.24, "atoms_within_3.6_Å_of_the_guest_xyz": "O 2.50 0.85 -0.81; O 1.21 -1.65 -2.00; O 1.18 2.38 1.12; O 0.74 1.60 -2.78; O -0.59 3.19 -0.88"}, "hops": [{"top_eV": 0.76, "neighbours_at_the_top_Å": "none (the nearest is O at 2.76)", "next_site_eV": 0.29, "neighbours_there_Å": "O 2.69, O 2.69", "guest_moves_Å": 10.9, "film's_largest_move_Å": 0.2, "lesser_sites_passed": 1}], "film's_bonds_changed_at_the_end": "none", "lasting_change_in_the_film_eV": 0.0}}, "cell 2": {"search": "132 pulls and 7 bands met 35 sites and 13 converged saddles, in 5,567 force calls, of which the last 3,838 gained little or nothing.", "barrier_eV": {"r²SCAN": 0.49, "r²SCAN+rVV10": 0.46, "PBEsol": 0.48, "HSE06": 0.52, "DD-PBE0": 0.51}, "r²SCAN": {"lowest_site": {"film's_bonds_changed": "none", "neighbours_Å": "O 2.68", "guest's_Bader_charge_e": 0.92, "cell's_moment_μB": 0, "film's_strain_energy_eV": 0.16, "atoms_within_3.6_Å_of_the_guest_xyz": "O 1.43 -1.74 1.45; O 1.78 2.00 0.97; O -1.12 -2.57 0.84; O 2.20 0.36 -2.06"}, "highest_top": {"distance_from_the_lowest_site_Å": 5.0, "film's_bonds_changed_since_then": "none", "neighbours_Å": "none (the nearest is O at 2.81)", "guest's_Bader_charge_e": 0.92, "cell's_moment_μB": 0, "film's_strain_energy_eV": 0.24, "atoms_within_3.6_Å_of_the_guest_xyz": "O -0.94 -2.65 0.02; O -0.65 2.03 -1.88; O -1.30 -0.47 -2.49; O 0.56 -2.30 2.27; O -2.04 -1.60 2.40"}, "hops": [{"top_eV": 0.49, "neighbours_at_the_top_Å": "none (the nearest is O at 2.81)", "next_site_eV": 0.17, "neighbours_there_Å": "O 2.63, O 2.70", "guest_moves_Å": 5.0, "film's_largest_move_Å": 1.3, "lesser_sites_passed": 5}, {"top_eV": 0.28, "neighbours_at_the_top_Å": "O 2.58", "next_site_eV": 0.2, "neighbours_there_Å": "O 2.66", "guest_moves_Å": 2.8, "film's_largest_move_Å": 0.7}, {"top_eV": 0.48, "top_is": "a site with next to no barrier beside it", "neighbours_at_the_top_Å": "none (the nearest is O at 2.71)", "next_site_eV": 0.29, "neighbours_there_Å": "O 2.70", "guest_moves_Å": 4.3, "film's_largest_move_Å": 0.5, "lesser_sites_passed": 2}, {"top_eV": 0.43, "neighbours_at_the_top_Å": "O 2.71", "next_site_eV": 0.23, "neighbours_there_Å": "O 2.65, O 2.66", "guest_moves_Å": 5.2, "film's_largest_move_Å": 1.0}], "film's_bonds_changed_at_the_end": "none", "lasting_change_in_the_film_eV": 0.0}}}, "run_times": ["further relaxations at one charge, in r²SCAN at the searches' cutoff, in our DFT code, 2 runs (109 atoms): 90 to 104 s each on one H100.", "a stretch of the search for hops, in r²SCAN at the searches' cutoff, in our DFT code, 2 runs (109 atoms): 620 to 662 s each on one H100.", "single points in r²SCAN, with the search for lower states, in our DFT code, 5 runs (108 to 109 atoms): 200 to 835 s each on 8 vCPUs (AMD EPYC 9755).", "single points in r²SCAN, then r²SCAN+rVV10, then PBEsol, with the search for lower states, in our DFT code, 5 runs (109 atoms): 200 to 297 s each on 8 vCPUs (AMD EPYC 9755).", "single points in HSE06, then DD-PBE0, with the search for lower states, in our DFT code, 5 runs (109 atoms): 18 to 28 s each on one H100.", "relaxations of the film with the guest taken out, in r²SCAN at the searches' cutoff, in our DFT code, 2 runs (108 atoms): 233 to 312 s each on 4 vCPUs (AMD EPYC 9755)."]}